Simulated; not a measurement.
{"material": "amorphous Si₅₆H₂₆C₁₃N₅ at 1.908 g/cm³", "family": "covalent amorphous films", "design": {"base": "Si", "second": "N", "second_percent": 5, "third": "C", "third_percent": 13, "fourth": "H", "fourth_percent": 26, "packing": 83}, "nominal_atomic_percent": {"C": 13.0, "H": 26.0, "N": 5.0, "Si": 56.0}, "method": "One cell of this glass, which learned potentials quenched from the melt and DFT then relaxed. One cell's values scatter about the glass's. Springs hindered gas molecules from forming while it was hot, and where there is Si they also hinder any O from bonding to C or H. The density is an input. So fast a quench leaves far more dangling bonds than a real film has, and the composition may really crystallise or unmix. VASP then calculated the cells in r²SCAN+rVV10 at one k-point, without spin. A cell counts as relaxed if no force is over 0.15 eV/Å. A learned potential proposes how the ions follow a strain or a field, and directions in which it slides are pinned. That can leave one cell's modulus a fifth too high. The moduli are Voigt's averages, an upper bound. Neighbours are counted within 0.4 Å of the sum of their covalent radii but not across four-membered rings, and their means are over the atoms other than hydrogen. The mean bond length averages each kind of bond's median, and leaves out bonds to hydrogen. The formation energy is from the elements' crystals and molecules, whose runs had their own cutoff and k-meshes, with no correction. The electrons' responses are plain r²SCAN's. The spectrum is of independent electrons on a finer mesh, with the empty bands raised by HSE06's shift. The index is at 633 nm, from ε∞ in a finite field, with that spectrum's dispersion. A defect's absorption can pull a cell's index below √ε∞.", "check_against_measurements": {"summary": "Against measurements on deposited films, at their measured densities, this method's mean error, and its root-mean-square error in a change, were: Young's modulus 15% high and 31% (9 cases, and 4 with no value); index 31% high and 76% (10 cases, and 7 with no value); dielectric constant κ 4% low and 23% (13 cases, and 1 with no value). Over amorphous materials of all sorts, they were 1% high and 2% for 50 bond lengths, and 1% high and 13% for 53 coordination numbers. The index did no better than predicting no change. No formation energy or thermal conductivity was compared.", "properties": {"Young's modulus": {"bar": "missed, with an error in a change of 31%, against a bar of 22% and 143% for predicting no change", "least_change_taken_as_resolved": "37%"}, "dielectric constant κ": {"bar": "missed, with an error in a change of 23%, against a bar of 15% and 40% for predicting no change", "least_change_taken_as_resolved": "27%"}, "mean bond length": {"bar": "missed, with an error in a change of 2.7% among films, against a bar of 2% and 22% for predicting no change", "least_change_taken_as_resolved": "4%"}, "mean coordination number": {"bar": "missed, with an error in a change of 13% (15% among films), against a bar of 10% and 69% for predicting no change", "least_change_taken_as_resolved": "17%"}}, "failed": {"refractive index": "an error in a change of 76%, against a bar of 3.5% and 18% for predicting no change"}}, "caution": "Some of these results are doubtful; see the notes after them.", "atoms_in_the_cell": {"C": 16, "H": 32, "N": 6, "Si": 69}, "density_g_per_cm3": 1.908, "youngs_modulus_gpa": 74.033, "mean_coordination": 3.802, "mean_bond_length_angstrom": 2.211, "formation_energy_ev_per_atom": 0.117, "pressure_gpa": -0.611, "bulk_modulus_gpa": 46.852, "shear_modulus_gpa": 29.933, "hse06_gap_between_levels_at_gamma_ev": 0.902, "failures": ["It gave no response to a field. Its ε∞ was very uneven or far too large, as a level in the gap can make it, and is left out."], "structure_from_the_learned_potential": {"cubic_cell_side_angstrom": 12.504, "positions_angstrom": {"C": [[6.648, 7.539, 5.963], [3.609, 11.612, 3.459], [4.719, 12.301, 3.853], [5.096, 3.017, 7.747], [2.841, 6.64, 5.063], [5.032, 9.649, 11.524], [5.135, 2.775, 2.889], [6.042, 4.186, 8.024], [8.453, 1.061, 8.402], [3.41, 10.208, 3.328], [6.049, 9.952, 6.487], [2.988, 9.051, 3.263], [6.837, 0.946, 0.124], [2.457, 7.338, 6.325], [6.822, 2.449, 12.41], [6.518, 8.601, 7.032]], "H": [[5.684, 7.347, 5.489], [6.163, 2.608, 2.554], [5.106, 9.949, 0.07], [7.897, 0.9, 9.334], [6.991, 6.011, 1.203], [5.824, 8.232, 7.798], [4.499, 2.46, 2.053], [6.793, 3.918, 8.772], [6.999, 8.632, 9.932], [5.64, 11.735, 4.013], [2.835, 8.367, 6.325], [7.036, 6.606, 6.374], [4.851, 8.57, 11.524], [7.466, 2.967, 0.62], [7.473, 8.729, 7.549], [6.869, 10.474, 5.981], [5.257, 9.814, 5.743], [6.388, 12.034, 9.58], [6.344, 0.426, 11.806], [5.259, 1.416, 10.259], [7.489, 5.211, 11.838], [6.472, 7.337, 3.104], [7.176, 2.707, 11.412], [5.512, 5.061, 8.409], [5.823, 2.874, 0.014], [6.572, 4.506, 7.126], [1.37, 7.406, 6.432], [4.615, 2.769, 8.695], [6.288, 0.664, 1.027], [2.846, 6.853, 7.224], [3.678, 6.244, 11.289], [7.328, 7.865, 5.173]], "N": [[4.879, 0.106, 7.413], [7.562, 1.29, 7.309], [3.533, 2.146, 5.377], [6.356, 11.071, 9.259], [6.244, 1.725, 5.354], [3.687, 12.214, 11.495]], "Si": [[11.456, 3.729, 5.377], [3.129, 10.394, 8.497], [7.956, 1.775, 5.666], [1.362, 4.075, 12.064], [2.497, 6.118, 12.202], [0.928, 7.807, 11.757], [8.885, 5.203, 3.508], [3.093, 0.055, 7.546], [0.273, 7.605, 9.445], [10.144, 4.05, 1.727], [10.303, 7.055, 4.294], [11.639, 7.627, 0.763], [5.336, 10.978, 7.843], [11.869, 3.349, 3.117], [9.373, 9.209, 4.492], [0.949, 9.566, 8.229], [11.933, 4.469, 10.851], [2.279, 1.56, 9.201], [8.797, 10.649, 11.576], [2.317, 7.337, 3.435], [3.88, 1.305, 10.821], [9.926, 3.283, 10.786], [10.169, 2.049, 0.216], [2.979, 5.597, 1.952], [10.908, 7.572, 6.562], [11.221, 1.022, 3.277], [0.027, 10.85, 9.962], [1.349, 10.091, 11.801], [8.708, 6.391, 9.095], [6.784, 5.951, 2.673], [11.981, 9.648, 6.286], [9.719, 2.506, 8.653], [9.691, 10.294, 2.58], [3.291, 2.818, 12.475], [11.534, 1.134, 8.184], [5.868, 1.466, 7.05], [0.068, 11.647, 2.913], [1.754, 3.485, 7.978], [0.326, 2.221, 6.552], [6.658, 9.931, 10.558], [3.675, 3.464, 6.579], [9.566, 0.329, 4.793], [9.722, 12.089, 8.125], [4.855, 4.647, 3.052], [3.539, 10.595, 10.832], [9.957, 10.908, 6.109], [2.048, 0.163, 3.342], [1.806, 1.569, 1.343], [8.806, 5.329, 11.148], [12.356, 7.628, 3.051], [4.878, 1.638, 4.338], [9.06, 3.87, 5.463], [10.65, 5.651, 0.032], [12.313, 0.958, 12.449], [10.206, 10.371, 9.69], [10.38, 9.615, 0.523], [10.387, 8.018, 8.894], [9.196, 12.496, 2.518], [11.828, 9.728, 3.936], [2.694, 11.975, 0.391], [8.597, 0.278, 0.278], [0.444, 5.295, 8.867], [1.314, 3.846, 1.911], [0.314, 0.664, 10.089], [9.474, 4.681, 7.643], [2.14, 1.068, 5.535], [12.191, 11.201, 0.642], [11.614, 5.43, 6.99], [3.837, 5.21, 5.052]]}}, "structure_relaxed_by_dft": {"cubic_cell_side_angstrom": 12.504, "positions_angstrom": {"C": [[6.705, 7.579, 5.908], [3.587, 11.594, 3.479], [4.699, 12.305, 3.841], [5.083, 3.033, 7.749], [2.793, 6.595, 5.068], [5.034, 9.656, 11.512], [5.166, 2.782, 2.895], [6.07, 4.182, 7.959], [8.419, 1.075, 8.45], [3.372, 10.192, 3.348], [6.072, 9.973, 6.477], [2.94, 9.033, 3.277], [6.821, 0.966, 0.059], [2.356, 7.228, 6.349], [6.833, 2.477, 12.35], [6.551, 8.617, 7.003]], "H": [[5.745, 7.389, 5.416], [6.216, 2.626, 2.604], [5.1, 9.935, 0.07], [7.855, 0.964, 9.387], [6.995, 5.989, 1.188], [5.85, 8.224, 7.756], [4.568, 2.465, 2.026], [6.825, 3.924, 8.713], [7.034, 8.65, 9.95], [5.641, 11.758, 3.973], [2.791, 8.236, 6.432], [7.101, 6.636, 6.299], [4.858, 8.571, 11.487], [7.479, 2.986, 0.571], [7.5, 8.747, 7.537], [6.89, 10.515, 5.977], [5.276, 9.843, 5.729], [6.402, 12.058, 9.578], [6.331, 0.457, 11.726], [5.263, 1.431, 10.217], [7.52, 5.131, 11.86], [6.487, 7.349, 3.07], [7.211, 2.727, 11.355], [5.574, 5.096, 8.305], [5.837, 2.924, 12.446], [6.599, 4.436, 7.034], [1.265, 7.352, 6.391], [4.611, 2.81, 8.711], [6.247, 0.687, 0.954], [2.666, 6.674, 7.244], [3.665, 6.276, 11.264], [7.391, 7.934, 5.126]], "N": [[4.845, 0.102, 7.437], [7.537, 1.269, 7.332], [3.504, 2.153, 5.373], [6.374, 11.088, 9.267], [6.219, 1.718, 5.38], [3.677, 12.237, 11.475]], "Si": [[11.441, 3.71, 5.392], [3.122, 10.402, 8.499], [7.933, 1.772, 5.691], [1.399, 4.035, 12.062], [2.495, 6.111, 12.185], [0.894, 7.793, 11.772], [8.885, 5.183, 3.508], [3.055, 0.041, 7.537], [0.22, 7.555, 9.469], [10.175, 4.066, 1.721], [10.29, 7.044, 4.332], [11.605, 7.628, 0.793], [5.351, 10.986, 7.849], [11.886, 3.363, 3.129], [9.449, 9.252, 4.479], [0.962, 9.514, 8.263], [11.958, 4.446, 10.876], [2.268, 1.54, 9.176], [8.811, 10.655, 11.601], [2.279, 7.298, 3.436], [3.882, 1.336, 10.785], [9.946, 3.287, 10.771], [10.177, 2.052, 0.203], [2.98, 5.58, 1.941], [10.914, 7.558, 6.622], [11.221, 1.031, 3.256], [0.058, 10.837, 9.981], [1.373, 10.06, 11.806], [8.501, 6.421, 9.084], [6.796, 5.951, 2.664], [11.983, 9.648, 6.35], [9.715, 2.52, 8.636], [9.737, 10.437, 2.619], [3.355, 2.821, 12.484], [11.506, 1.103, 8.2], [5.839, 1.464, 7.079], [0.051, 11.633, 2.897], [1.734, 3.472, 7.973], [0.292, 2.187, 6.571], [6.67, 9.948, 10.573], [3.664, 3.462, 6.582], [9.591, 0.34, 4.836], [9.68, 12.057, 8.193], [4.868, 4.649, 3.05], [3.531, 10.596, 10.824], [9.969, 10.927, 6.164], [2.015, 0.152, 3.381], [1.824, 1.596, 1.412], [8.797, 5.321, 11.117], [12.34, 7.615, 3.09], [4.864, 1.65, 4.341], [9.044, 3.857, 5.478], [10.649, 5.651, 12.503], [12.321, 0.955, 12.465], [10.235, 10.318, 9.717], [10.389, 9.645, 0.571], [10.319, 7.925, 8.929], [9.163, 0.137, 2.529], [11.918, 9.715, 4.004], [2.854, 12.024, 0.461], [8.583, 0.302, 0.259], [0.452, 5.269, 8.889], [1.316, 3.84, 1.919], [0.308, 0.658, 10.098], [9.456, 4.717, 7.673], [2.12, 1.053, 5.56], [12.245, 11.188, 0.63], [11.619, 5.402, 7.014], [3.857, 5.208, 5.053]]}}, "notes_on_the_results": {"known_limit": "A later test found that the cells of amorphous Si₅₆H₂₆C₁₃N₅ at 1.908 g/cm³ (a packing of 83) have partly unmixed. On average, Si is 79% of the atoms in a cell's richer half and 40% in the other, where a random mix would give about 63% and 49%. The means over the cells may therefore depend on their size, and needn't be a uniform film's. "}, "run_times": ["melt and quenches on learned NEPs in LAMMPS, and an anneal on PET-MAD-S 1.6, 6 runs (122 to 123 atoms): 4,452 to 5,235 s each on 4 vCPUs (AMD EPYC, Intel Xeon).", "r²SCAN+rVV10 relaxation in VASP, 6 runs (122 to 123 atoms): 611 to 1,535 s each on 16 vCPUs (AMD EPYC, Intel Xeon).", "r²SCAN response to a field in VASP, 3 runs (122 to 123 atoms): 2,064 to 2,372 s each on 16 vCPUs (AMD EPYC).", "r²SCAN+rVV10 force constants in VASP, 3 runs (122 to 123 atoms): 955 to 1,319 s each on 16 vCPUs (AMD EPYC).", "r²SCAN+rVV10 elastic constants in VASP, 6 runs (122 to 123 atoms): 1,195 to 1,577 s each on 16 vCPUs (AMD EPYC, Intel Xeon).", "HSE06 levels in VASP, 4 runs (122 to 123 atoms): 136 to 214 s each on 16 vCPUs (AMD EPYC, Intel Xeon).", "r²SCAN optical spectrum in VASP, 4 runs (122 to 123 atoms): 748 to 1,061 s each on 16 vCPUs (AMD EPYC, Intel Xeon).", "r²SCAN response to a field in VASP, with no result: 123 s on 16 vCPUs (AMD EPYC)."]}